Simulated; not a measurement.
{"formula": "Rb2Mn3O4", "space_group": "C2/c", "property": "surface energy and band edges", "of": {"face": "(1 1 0)", "termination": "Rb, with O at 0.76 Å beneath it as cut"}, "method": {"name": "r²SCAN+U (U = 1.7 eV on Mn) on a slab, with HSE06 for the band edges that are marked so", "program": "dft", "known_error": "Magnets with a gap are untested, and on ten faces of other crystals ionisation energies were on average 0.8 eV too low in r²SCAN and 0.4 eV off in HSE06, and up to 1.7 and 1.1 too low. No slab in those tests had a U."}, "notes": ["The slab was started in the crystal's magnetic order, and no other was tried at the face.", "The band edges are the crystal's own, and leave out the face's states in the gap.", "The moments are sizes, for each element's outermost atoms, however deep those lie. Each is within a sphere whose radius is about 0.4 of its atom's shortest bond, so a change in that bond at the face changes the value by that alone.", "The cut parts a slightly buckled plane of atoms, and a face that ends in the whole plane can have very different values.", "The cut breaks 16.5 Rb–O (2.87 to 3.18 Å) and 4.1 Mn–O (2.09 Å) bonds per nm², for the two new faces together.", "With a U, the d or f electrons at a face may have several states, and no other was sought.", "The slab is bare and stoichiometric. A learned potential (PET-OMat) chose its cut and starting positions, from which r²SCAN+U relaxed it, with its middle held. A reconstruction may have been missed.", "The remaining notes are on the crystal's structure and ground state.", "In our tests on oxides of divalent Mn or Ni, the gap in r²SCAN with a U was mostly too narrow, by up to 1.8 eV.", "r²SCAN+U can choose the wrong magnetic order, or give one to a crystal that really has none."], "caution": "Some of these results are doubtful; see the notes after them.", "values": {"surface_energy_J_per_m2": 0.47, "ionisation_energy_eV": 1.9, "electron_affinity_eV": 0.44, "ionisation_energy_hse06_eV": 2.39, "electron_affinity_hse06_eV": 0.15, "gap_at_face_eV": 1.13, "empty_surface_states_below_conduction_bottom_eV": 0.33, "tensile_surface_stress_averaged_over_directions_N_per_m": 0.5, "outer_atoms_move_out_from_slab_middle_A": {"Rb": -0.09}, "moment_within_spheres_of_topmost_atoms_μB": {"Mn": 3.76}, "their_moment_within_spheres_in_the_crystal_μB": {"Mn": 3.95}}, "structure": {"cell": {"a": 15.507, "b": 6.693, "c": 5.851, "beta": 101.83}, "sites": [["Rb", "8f", 0.1156, 0.1251, 0.4953], ["Mn", "4e", 0, 0.5195, 0.25], ["Mn", "8f", 0.1936, 0.3856, 0.0825], ["O", "8f", 0.0614, 0.3297, 0.0419], ["O", "8f", 0.2412, 0.3746, 0.7815]], "relaxed_in": "r²SCAN+U (U = 1.7 eV on Mn)", "starting_structure": "a calculated one from the Materials Project", "slab": {"atoms": 54, "thickness_A": 18.4, "surface_cell": {"a": 5.85, "b": 8.44, "gamma": 100.8}}}, "ground_state": {"method": "r²SCAN+U", "program": "dft", "energy_above_hull_meV_per_atom": 0, "magnetic_order": "antiferromagnetic"}, "notes_on_the_results": {"notes": ["The lowest of the face's empty states lies only 0.77 eV under the vacuum level, and so may reach well outside the face.", "The remaining notes are on the crystal's structure and ground state.", "A non-collinear magnetic order, of which none was calculated, is likely to be lower."]}, "run_times": {"this_property": ["The learned potential PET-OMat, first guess at the structure, which DFT may not use (18 atoms): 10 s on 4 vCPUs (AMD EPYC).", "The learned potential PET-OMat, screening and relaxations of candidate slabs, 4 runs: from 86 s (at most 96 atoms, 1 face) to 4.8 min (at most 96 atoms, 13 faces) on 16 vCPUs, summing to 12 min.", "r²SCAN+U relaxation in a fixed cell, 6 runs (spin-polarised, cell with vacuum): from 53 s (54 atoms, 6 k-points, 7 steps) to 4.7 min (108 atoms, 8 k-points, 5 steps) on 16 vCPUs, summing to 13 min.", "r²SCAN+U single point, 10 runs (spin-polarised): from 17 s (36 atoms, 6 k-points, cell with vacuum) to 5.7 min (108 atoms, 10 k-points, cell with vacuum) on 16 vCPUs, summing to 14 min.", "r²SCAN+U single point, 2 runs (18 atoms, spin-polarised): 46 s (45 k-points) and 66 s (48 k-points) on 4 vCPUs (Intel Xeon).", "r²SCAN+U single point with band energies, 3 runs (spin-polarised, cell with vacuum): from 3.8 min (54 atoms, 12 k-points, bands at 29 k-points) to 10 min (108 atoms, 10 k-points, bands at 22 k-points) on 16 vCPUs (Intel Xeon), summing to 19 min.", "r²SCAN+U single point with band energies (18 atoms, 30 k-points, bands at 1 k-point, spin-polarised): 52 s on 4 vCPUs (Intel Xeon).", "HSE06 single point with band energies (18 atoms, 30 k-points, bands at 1 k-point, spin-polarised): 32 s on 16 vCPUs (AMD EPYC).", "HSE06 single point, 3 runs (spin-polarised, cell with vacuum): from 2.3 min (54 atoms, 4 k-points) to 23 min (72 atoms, 6 k-points) on 16 vCPUs (Intel Xeon), summing to 29 min.", "Together these used 24 vCPU-hours.", "These runs were for 3 cuts of its faces together."]}}